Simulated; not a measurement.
{"formula": "RhPt3", "space_group": "Pm-3m", "property": "a calculation that gave no result", "of": {"calculation": "the spins' linear response", "settings": {"transition": "Curie", "functional": "r2SCAN"}}, "method": {"name": "the spins' linear response, for the crystal as relaxed in r²SCAN", "program": "dft"}, "notes": ["The remaining notes are on the crystal's structure and ground state.", "The magnetic orders were compared without spin–orbit coupling, which is strong on Rh, and can change which is lowest."], "caution": "The crystal's structure or ground state is in some doubt; see the notes after the results.", "structure": {"cell": {"a": 3.913}, "sites": [["Rh", "1a", 0, 0, 0], ["Pt", "3c", 0, 0.5, 0.5]], "relaxed_in": "r²SCAN", "starting_structure": "a calculated one from the Materials Project"}, "ground_state": {"method": "r²SCAN", "program": "dft", "energy_above_hull_meV_per_atom": 10, "magnetic_order": "ferromagnetic"}, "notes_on_the_results": {"notes": ["The calculation in r²SCAN gave no ordering temperature. On the response's finer mesh some of its spins lose over half of their moment, which makes it another magnetic state, so there are no values.", "The remaining notes are on the crystal's structure and ground state.", "The crystal lies 10 meV per atom above another structure of this formula, one from the Materials Project in space group I4/mmm.", "DFT often gives a metal weak moments that the real one lacks, so this one's may not be real.", "Spin–orbit coupling takes the ground state's largest spin moment from 0.74 to 0.34 μB."]}, "run_times": {"this_calculation": ["r²SCAN single point (4 atoms, 256 k-points, spin-polarised, light settings): 6 s on 4 vCPUs (Intel Xeon).", "r²SCAN single point with exchange couplings (4 atoms, 1,458 k-points, spin-polarised): 36 min on 4 vCPUs (Intel Xeon).", "Together these used 2.4 vCPU-hours."]}}